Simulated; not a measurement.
{"formula": "TlInTe2", "space_group": "I4/mcm", "property": "electric field gradients and quadrupole couplings", "method": {"name": "r²SCAN+rVV10", "program": "dft", "known_error": "In our tests on 74 crystals, 83 quadrupole couplings of various elements lay typically 10% from the measured ones, and within 25% four times in five, though small ones can be far off."}, "notes": ["The gradients are for atoms at rest. Vzz is the tensor's principal value of largest size. A coupling is the size of eQVzz/h, for the isotope's tabulated quadrupole moment Q (Stone, IAEA, INDC(NDS)-0833, 2021).", "Spin–orbit coupling is left out, which can move the gradients at and beside Tl, In and Te. In our tests it moved some heavy elements' by next to nothing, and Bi's in Bi₂Se₃ by over half.", "We haven't compared a gradient at Tl with measurement, so the known error doesn't cover it.", "The remaining notes are on the crystal's structure and ground state.", "Without spin–orbit coupling, a narrow gap in r²SCAN+rVV10 of a compound of Sb, Te, Hg or Tl can be too wide as well as too narrow."], "structure": {"cell": {"a": 8.524, "c": 7.22}, "sites": [["Tl", "4a", 0, 0, 0.25], ["In", "4b", 0, 0.5, 0.25], ["Te", "8h", 0.1803, 0.6803, 0]], "relaxed_in": "r²SCAN+rVV10", "starting_structure": "a measured one from the Crystallography Open Database"}, "values": {"sites": {"Tl": {"Vzz_1e21_V_per_m2": 2.53, "asymmetry": 0.0}, "In": {"Vzz_1e21_V_per_m2": -1.54, "asymmetry": 0.0, "Vzz_axis": "along c", "isotope": "115In", "quadrupole_coupling_size_MHz": 28.7, "highest_NQR_line_MHz": 4.78}, "Te": {"Vzz_1e21_V_per_m2": -28.1, "asymmetry": 0.46}}}, "ground_state": {"method": "r²SCAN+rVV10", "program": "dft", "energy_above_hull_meV_per_atom": 0, "magnetic_order": "none"}, "notes_on_the_results": {"notes": ["By Löwdin's projections, In's p orbital along the axis of Vzz holds 0.56 electrons, and the two across it 0.58 each on average. These counts move charge from anions to cations, so they compare only between sites with like neighbours, and to about 0.03 electron. In our tests an imbalance of under 0.2 electron followed the gradient poorly."]}, "run_times": {"this_property": ["r²SCAN+rVV10 single point with electric field gradients (8 atoms, 144 k-points): 14 s on 4 vCPUs (AMD EPYC).", "r²SCAN+rVV10 single point (8 atoms, 144 k-points): 18 s on 4 vCPUs (AMD EPYC).", "Together these used 2.1 vCPU-minutes."]}}